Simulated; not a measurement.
{"formula": "Sr2IrAu3Ge4", "space_group": "P-4m2", "property": "optical response and colour of a metal", "method": {"name": "r²SCAN", "program": "dft", "known_error": "In our tests on 21 metals, its reflectance near 633 nm missed the measured one by 4 percentage points in the median, but by 19 to 28 in copper, TiN and AuAl₂, and in an earlier test by 38 in VN."}, "notes": ["The spectrum is that of independent particles, without local fields or spin–orbit coupling. The free electrons' damping isn't calculated, but taken as 0.1 eV. The transitions between bands are smeared by 0.1 eV, and their lifetimes, which would smooth peaks and dips, are left out.", "A reflectance is a flat surface's at normal incidence, and the colour is that of its mirror reflection in daylight. They and ε are means over polarisations. The film is free-standing and has that mean ε, and the sunlight is AM1.5G. The sphere is far smaller than the wavelength, and a value for a range is a mean over photon energy. The dip is the lowest clear local minimum from 390 to 750 nm, and its place is only rough.", "r²SCAN puts the filled d bands of Au too high, so any transitions from them begin too low, in a true metal by some tenths of an eV.", "The lowest plasmon is taken as the first energy at which ε₁ rises through zero with an ε₂ under 2, or under 5 if that zero is sharp. The strongest peak of energy loss can lie far higher. Over 8 eV ε₁ often grazes zero, so the plasmon can be many eV wide, and another zero could have counted. Its energy hasn't been tested against measurement."], "structure": {"cell": {"a": 4.428, "c": 10.612}, "sites": [["Sr", "2g", 0, 0.5, 0.2475], ["Ir", "1a", 0, 0, 0], ["Au", "1b", 0.5, 0.5, 0], ["Au", "2g", 0, 0.5, 0.6373], ["Ge", "1c", 0.5, 0.5, 0.5], ["Ge", "1d", 0, 0, 0.5], ["Ge", "2g", 0, 0.5, 0.8803]], "relaxed_in": "r²SCAN", "starting_structure": "a calculated one from the Alexandria database"}, "values": {"unscreened_plasma_energy_of_free_electrons_eV": 4.86, "least_unscreened_plasma_energy_over_polarisations_eV": 2.9, "polarisation_of_plasmon_and_onset": "across c", "lowest_plasmon_eV": 13.49, "interband_onset_eV": null, "reflectance_percent": {"450 nm": 42, "550 nm": 50, "633 nm": 61, "650 nm": 63}, "permittivity_at_633_nm": {"ε1": -6.7, "ε2": 11}, "dip_in_reflectance": {"wavelength_nm": 410, "reflectance_percent": 37}, "interband_ε2": {"0.5 eV": 47, "0.75 eV": 43, "1 eV": 31, "1.25 eV": 27, "1.5 eV": 17, "2 eV": 10, "3 eV": 8.0, "5 eV": 7.3}, "plasmonic_quality_−ε1/ε2_at_633_nm": 0.62, "colour_CIELAB": {"L*": 77, "a*": 5, "b*": 10, "C*": 11}, "sunlight_absorbed_by_an_opaque_piece_percent": 38, "daylight_through_a_10_nm_film_percent": 41, "width_of_hyperbolic_range_eV": 0.0, "absorption_of_a_small_sphere_in_water_um2_per_um3": {"400 to 700 nm": 26, "700 to 1350 nm": 5.0}, "mean_interband_ε2_from_800_to_2500_nm": 32}, "ground_state": {"method": "r²SCAN", "program": "dft", "energy_above_hull_meV_per_atom": 73, "magnetic_order": "none"}, "notes_on_the_results": {"notes": ["The free electrons' plasma energy is 4.86 eV (5.6 across c and 2.9 along c). The plasmon is given for light polarised across c, where the crystal conducts best. That polarisation's ε₁ first rises through zero at 3.02 eV, but with an ε₂ of 6.9 that is too damped to count as a plasmon. The lowest zero that is sharp, or has little loss, is the plasmon at 13.49 eV.", "Up to 8 eV, the mean ε₂ of the transitions between bands has a local peak of 9.9 at 3.4 eV. For light polarised across c, the ε₂ of the transitions between bands is already over 1 at 0.3 eV, the lowest energy that is looked at, so no onset is given. A clear window, in which it stays under 1 just above the plasmon, is looked for only where the plasmon lies under 5 eV.", "At 633 nm, by axis, ε is −8.1 + 9.1i across c and −3.8 + 14i along c. Depending on the polarisation, it reflects 65% across c and 54% along c, a contrast of 10 points by the unrounded values.", "Between 0.5 and 5 eV, a small sphere of it in water absorbs with its most prominent peak at 2.76 eV, where its cross-section for each volume is 35 μm² per μm³ and ε is −2.5 + 6.7i for the polarisation that absorbs most. By 5 eV that cross-section has risen further, to 55. The sphere's plasmon needs ε₁ near −3.5 and a small ε₂.", "From 5.35 eV to 6.15 eV, ε₁ is negative for one polarisation and positive for another, and that is the widest of several such stretches. But to count as hyperbolic it has to be larger in size than ε₂ in both, and no such range is 0.05 eV wide. Within that stretch it comes nearest at 5.94 eV, where ε is 1.0 + 6.6i across c and −1.2 + 7.9i along c."]}, "run_times": {"this_property": ["r²SCAN single point with independent-particle optics (10 atoms, 294 k-points, 147-point k-mesh for the optics, 153 bands, k·p interpolation between the k-points): 81 s on 4 vCPUs (AMD EPYC)."]}}